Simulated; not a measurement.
{"material": "amorphous Ta₄₈Ti₂₆W₂₆ oxide", "nominal_atomic_percent": {"O": 71.43, "Ta": 13.71, "Ti": 7.43, "W": 7.43}, "how_its_cells_were_made": "The learned potential PET-MAD-S 1.6 cooled 6 melts of about 102 atoms (starting temperature 3600 to 4300 K) at 80 to 95 K/ps, with its pressure corrected to DFT's, to 45% of their starting temperature, and then to 300 K in a few ps. VASP, in r²SCAN+rVV10 without spin, then relaxed each glass's atoms and volume at 0 K. Springs kept the hot anions from pairing. So fast a quench leaves more disorder than a real glass has, and the composition may really crystallise or unmix.", "cell": "Number 4 of 6. One cell's values scatter about the glass's.", "atoms_in_the_cell": {"O": 73, "Ta": 14, "Ti": 7, "W": 8}, "structure": {"method": "A learned potential's quench, last relaxed in r²SCAN+rVV10 by our DFT code.", "cubic_cell_side_angstrom": 11.546, "positions_angstrom": {"O": [[4.17, 8.43, 11.27], [8.0, 10.21, 3.39], [2.72, 1.04, 1.08], [0.68, 8.76, 4.36], [7.89, 2.36, 6.54], [5.2, 6.16, 1.86], [10.57, 8.43, 6.28], [0.08, 11.19, 5.85], [6.07, 1.69, 1.16], [1.02, 3.36, 1.14], [6.83, 9.9, 10.61], [2.4, 0.91, 4.96], [6.08, 4.29, 6.4], [1.43, 7.75, 7.08], [1.78, 8.69, 2.23], [11.21, 0.96, 0.84], [10.45, 9.42, 1.99], [10.25, 3.03, 10.53], [2.46, 9.78, 5.6], [2.42, 6.44, 0.58], [7.8, 1.21, 10.54], [1.71, 0.52, 10.05], [5.7, 4.64, 8.88], [1.8, 7.71, 9.7], [6.73, 7.15, 10.63], [4.25, 5.34, 10.99], [5.87, 1.97, 8.65], [1.07, 2.5, 6.11], [6.9, 4.35, 0.1], [10.32, 2.32, 5.36], [3.35, 7.54, 4.21], [8.26, 4.06, 8.84], [6.34, 8.05, 3.16], [3.81, 2.74, 10.36], [6.1, 10.6, 1.58], [3.43, 0.85, 7.65], [3.74, 3.47, 7.43], [9.97, 5.72, 6.35], [10.09, 0.47, 3.83], [11.18, 5.89, 9.02], [0.6, 10.08, 8.19], [9.24, 5.68, 10.76], [3.7, 6.1, 6.74], [8.64, 11.5, 0.99], [10.61, 3.56, 7.86], [4.13, 3.38, 1.42], [0.62, 2.59, 3.29], [6.16, 11.26, 7.58], [11.49, 4.75, 4.36], [7.98, 6.22, 4.62], [7.6, 1.66, 3.71], [4.11, 10.02, 3.25], [0.04, 6.28, 2.01], [6.58, 8.75, 8.03], [4.48, 10.06, 9.12], [3.29, 3.64, 5.04], [5.1, 0.43, 10.73], [6.95, 4.25, 2.88], [10.13, 7.43, 3.89], [8.07, 8.32, 6.06], [1.18, 5.04, 6.87], [7.96, 6.44, 1.69], [2.53, 5.31, 9.26], [5.91, 10.01, 5.14], [8.91, 2.6, 1.31], [5.19, 5.7, 4.42], [0.56, 9.78, 11.12], [4.96, 1.61, 5.56], [2.47, 5.08, 2.87], [8.45, 11.2, 6.06], [1.0, 0.25, 3.03], [4.48, 7.17, 9.13], [10.36, 0.24, 10.04]], "Ta": [[8.66, 1.32, 5.19], [1.25, 6.32, 8.3], [11.36, 3.97, 6.21], [9.42, 1.48, 11.29], [6.83, 3.33, 7.91], [0.73, 4.62, 2.67], [4.31, 1.8, 0.31], [0.01, 8.11, 2.66], [6.7, 6.14, 3.26], [5.66, 8.66, 9.63], [0.73, 9.36, 6.4], [7.04, 9.96, 6.54], [3.77, 5.22, 1.32], [0.39, 1.11, 4.79]], "Ti": [[4.87, 0.26, 8.72], [4.05, 4.17, 9.2], [9.97, 4.39, 9.39], [6.09, 9.78, 3.21], [7.33, 2.68, 2.14], [6.8, 11.35, 0.09], [9.37, 10.84, 2.55]], "W": [[0.44, 10.92, 9.85], [7.66, 5.9, 11.53], [2.72, 9.06, 3.87], [1.06, 1.54, 1.72], [3.39, 1.92, 6.13], [3.26, 7.08, 10.56], [9.4, 7.19, 5.51], [4.42, 4.85, 5.83]]}}, "density": {"method": "The volume that VASP's r²SCAN+rVV10 gave after the learned potential's quench.", "known_error": "It was 4% from the measured density (root mean square) in 45 oxide glasses and dense films.", "g_per_cm3": 5.94}, "thermal_conductivity": {"method": "Calculated by the harmonic theory of Allen and Feldman, in r²SCAN+rVV10 without spin, by our plane-wave PAW DFT code. That relaxed the cell's atoms again at its volume, to 0.003 eV/Å, and found its force constants by perturbation theory, at 500 eV and Γ. They were interpolated to 4×4×4 wavevectors, with the long-ranged forces of the Born charges. A mode's diffusivity sums its couplings to the others by the heat flux, and we gave that sum's delta function a Gaussian's standard deviation of 1 meV, which is four spacings of the lower half of the modes. The modes have Bose–Einstein statistics, and the structure is frozen at every temperature. Anharmonicity, the long free paths of sound waves, any electrons' heat and a film's interfaces are left out.", "known_error": "It usually reads low, and it failed its check on films. For about 55 bulk oxide glasses at room temperature, it gave a median 0.8 of the measured value, and 0.65 to 1.1 for eight in ten. About a quarter of those were measured as diffusivities, which we multiplied by our own heat capacities. For 19 oxide and nitride films the median was 0.8 too, but that range was 0.5 to 1.6, and it predicted the changes between one laboratory's films no better than assuming none. In–Zn and In–Ga–Zn oxides read 0.45 to 0.75, and no oxide of Hf or Zr could be checked. Other temperatures are nearly unchecked, and the cold values can be much lower still, as Si₃N₄'s was at 100 K.", "cautions": ["Some of these results are doubtful; see the notes after them."], "at_300_k_w_per_m_k": 0.564, "along_x_y_and_z_at_300_k_w_per_m_k": [0.523, 0.594, 0.576], "by_temperature_w_per_m_k": {"100 K": 0.315, "150 K": 0.413, "200 K": 0.48, "250 K": 0.528, "300 K": 0.564, "400 K": 0.612, "500 K": 0.641, "600 K": 0.659}, "notes_on_the_results": {"cautions": ["In this cell, some interpolated modes away from Γ are imaginary, and are left out."]}}, "dielectric_response": {"method": "Perturbation theory in r²SCAN+rVV10 by our DFT code, on a shifted 2×2×2 mesh, with the ions' part from the harmonic modes at Γ. One soft mode can dominate that part in a cell.", "known_error": "These weren't themselves checked against measurements. In 356 oxide cells both constants were a median 2% above those of a method in VASP, whose static constant erred by about 25% against measured oxides. That one was 1.6 to 1.8 times too high for five of nine films with much La or Zr, and only 0.4 to 0.6 of the four highest measured constants, those of Nb₂O₅, SrTa₂O₆, LaLuO₃ and a bismuth borate.", "electronic_dielectric_constant": 3.99, "static_dielectric_constant": 14.9, "mean_born_charges_e": {"O": -2.3, "Ta": 6.41, "Ti": 5.27, "W": 5.14}}, "run_times": ["r²SCAN+rVV10 relaxation, perturbation theory with a field and Allen–Feldman sums in our DFT code (102 atoms): 720 s on 16 vCPUs (AMD EPYC)."]}